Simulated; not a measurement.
{"formula": "Ca8Ga2Al", "space_group": "C2/m", "property": "surface energy and work function", "of": {"face": "(1 0 0)", "terminations": ["Ca, with Al at 0.51 Å beneath it as cut", "Ca, with Ca at 1.24 Å and Ga at 1.40 Å beneath it as cut"]}, "method": {"name": "r²SCAN on a slab", "program": "dft", "known_error": "In our r²SCAN tests on four faces of Fe and Ni, work functions were 0.25 to 1.0 eV too low, and Fe's mean surface energy matched measurement; other magnets' are untested."}, "notes": ["The slab was started in the crystal's magnetic order, and no other was tried at the face.", "The surface stress is rough: in our test on one face of a metal, it went from 0.8 to 1.9 N/m with the mesh and the thickness.", "The cut breaks 17.7 Ca–Ca (3.59 to 4.03 Å), 5.0 Ca–Al (3.23 to 3.29 Å) and 2.5 Ca–Ga (3.10 Å) bonds per nm², for the two new faces together.", "The slab's two sides differ, so its energy and stress are their means, and any pair of numbers is in the order of the terminations.", "The slab is bare and stoichiometric. A learned potential (PET-OMat) chose its cut and starting positions, from which r²SCAN relaxed it, with its middle held. A reconstruction may have been missed, and no other thickness was tried."], "caution": "The crystal's structure or ground state is in some doubt; see the notes after the results.", "values": {"mean_surface_energy_J_per_m2": 0.64, "work_function_eV": [2.78, 2.54], "mean_tensile_surface_stress_averaged_over_directions_N_per_m": 0.7, "outer_atoms_move_out_from_slab_middle_A": [{"Ca": 0.09}, {"Ca": 0.18}]}, "structure": {"cell": {"a": 18.551, "b": 5.315, "c": 7.462, "beta": 110.75}, "sites": [["Ca", "4i", 0.0989, 0, 0.4546], ["Ca", "4i", 0.1706, 0, 0.9589], ["Ca", "4i", 0.3021, 0, 0.6966], ["Ca", "4i", 0.4708, 0, 0.2142], ["Ga", "4i", 0.3204, 0, 0.3065], ["Al", "2a", 0, 0, 0]], "relaxed_in": "r²SCAN", "starting_structure": "a calculated one from the Alexandria database", "slab": {"atoms": 22, "thickness_A": 17.3, "surface_cell": {"a": 5.31, "b": 7.46, "gamma": 90.0}}}, "ground_state": {"method": "r²SCAN", "program": "dft", "energy_above_hull_meV_per_atom": 7, "magnetic_order": "ferromagnetic", "kind_of_order_is_decided_in_this_method": false}, "notes_on_the_results": {"notes": ["Another cut of this face gives 0.66 J/m², as the mean of its two sides.", "The remaining notes are on the crystal's structure and ground state.", "The magnetic order is undecided, since no order with opposed spins was tried. DFT often gives a metal weak moments that the real one lacks, so this one's may not be real."]}, "run_times": {"this_property": ["The learned potential PET-OMat, first guess at the structure, which DFT may not use (11 atoms): 19 s on 4 vCPUs (Intel Xeon).", "The learned potential PET-OMat, screening and relaxations of candidate slabs, 3 runs (at most 96 atoms): from 22 s (1 face) to 4.6 min (15 faces) on 16 vCPUs (Intel Xeon), summing to 6.0 min.", "r²SCAN relaxation in a fixed cell, 4 runs (spin-polarised, cell with vacuum): from 82 s (22 atoms, 35 k-points, 5 steps) to 7.3 min (33 atoms, 21 k-points, 5 steps) on 16 vCPUs, summing to 15 min.", "r²SCAN single point, 8 runs (spin-polarised): from 82 s (11 atoms, 704 k-points) to 9.7 min (11 atoms, 800 k-points) on 16 vCPUs, summing to 40 min.", "Together these used 16 vCPU-hours.", "These runs were for 4 cuts of its faces together."]}}